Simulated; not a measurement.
{"material": "amorphous SiO₂/largely crystalline HfO₂ with an oxide layer of 50% Nb and 50% Zr, at 10.9×10¹⁴ cations/cm²", "family": "thinner and thicker dipole layers between amorphous silica and largely crystalline hafnia", "design": {"dopant": "Zr", "codopant": "Nb", "share": 50, "cations": 12}, "added_cations_1e14_per_cm2": {"Nb": 5.44, "Zr": 5.44}, "method": "Learned potentials made this structure. NEP89 quenched the two films, and PET-MAD relaxed them, and then, with every mass set to 25 u, melted the middle of the stack at 5000 K, held it at 3200 K for 4.5 ps, cooled it to 1400 K in 9 ps and then to 100 K, and relaxed it. r²SCAN at 500 eV (PAW, Γ point, dipole correction) then relaxed it for up to 12 steps, towards 0.12 eV/Å. Atoms tagged 0 stayed where the potentials put them, and those tagged 2 moved as one body. The undoped stacks' and crystalline oxides' values were calculated beforehand in the DFT code, with the same PAW files. A threshold shift is the vacuum step of a blank, which is the same stack with a layer of HfO₂, less this stack's. The blank's layer has as many cations as this one. What HSE06 adds to the blank is taken from a blank with eight. No cell was tested for whether bonds still join the silica to the hafnia.", "check_against_measurements": "At this dose the method failed its check. With La, Al and Y, mean shifts from the blank were 0.37 V off, where predicting no shift gives 0.29, though the three came out in the measured order. From the stack with no layer, which wasn't the check's zero, they were 0.20 V off. The measured values were interpolated or scaled from other doses, and the other elements and quantities are unchecked at this one. No measured shift was compared for Nb. No measured shift was compared for Zr.", "limits": "There is no silicon channel, gate metal or fixed charge, and the layer was put at the interface by hand. The potentials have no explicit long-range electrostatics. PET-MAD's energies favour large dipoles more than r²SCAN's do, so it probably exaggerates differences between layers. The slab's free faces can set its gap. The melt's height is fixed by an assumed volume for each oxide, which the added thickness mostly repeats.", "note": "This is one small glass. Its step scatters from glass to glass by 0.6 to 1.2 V, depending on the layer, so only the mean of many is a prediction. A state's shares are as the DFT code divides it among the atoms, and another division would give other shares.", "zero_of_the_shifts": "The blank only adds HfO₂ to HfO₂, which should shift nothing, yet its vacuum step lies 0.41 ± 0.05 V from that of the stack with no layer, for an unknown cause. So the zero of these shifts is unsure by about that much, and those from the blank were mostly more negative than the measured ones. This layer's mean shift is negative from the blank and positive from the stack with no layer, so the calculation doesn't show which way it moves a threshold.", "threshold_shift_of_all_cells_V": {"mean": -0.252, "standard_error": 0.07, "cells": 127, "mean_from_the_stack_with_no_layer": 0.148}, "r2SCAN": {"vacuum_step_hafnia_less_silica_eV": -1.287, "slab_gap_eV": 3.15, "highest_filled_state_shares": {"O": 0.95, "Si": 0.0, "Hf": 0.05, "Zr": 0.0, "Nb": 0.0}, "lowest_empty_state_shares": {"O": 0.3, "Si": 0.0, "Hf": 0.04, "Zr": 0.0, "Nb": 0.65}, "threshold_shift_V": 0.275, "largest_force_left_eV_per_angstrom": 0.086, "dopants": {"Nb": {"effective_coordination_number": 4.83, "oxygen_bond_angstrom": 1.935, "share_of_its_oxygens_on_Si": 0.11, "share_of_its_oxygens_on_Hf": 0.59}, "Zr": {"effective_coordination_number": 5.25, "oxygen_bond_angstrom": 2.089, "share_of_its_oxygens_on_Si": 0.4, "share_of_its_oxygens_on_Hf": 0.32}}, "Si_O_Si_bridges": 39, "oxygens_on_one_Si": 18, "O_O_bonds": 0}, "structure_from_the_learned_potentials": {"cell_angstrom": [10.5, 10.5, 31.0], "elements": "O O Si O O O O O O Si Si O Si Si Si O O O Si O O O Si O O O Si Si O O Si O O O Si O Si O O Si O O O O O Si O Si O Si Si O O Si Si Si O O O O O Si O O O O Si Si O O O O Hf O O Hf Hf O O Hf O O O Hf O O O O O O O O O Hf O O O Hf Hf O O Hf O Hf O O Hf O Hf O Hf O O O Hf O Hf Hf O O O O O Hf Hf O Hf Hf Hf Hf O O O O O O Hf O O O O Hf O O O Zr Zr Nb O Nb O O Zr O Zr O O O Nb Nb O O O O Zr O O O O Zr O O O O O O O O O Nb O O Nb", "tags": "011110111000001011111011111000010110111000100010011000110110111011010101211221211111222112112222112221111222212121111222221121121111112211222222111111111111111111111111111111111111111", "positions_angstrom": [[4.499, 5.243, 8.056], [1.779, 2.582, 9.922], [6.24, 2.68, 10.658], [6.955, 2.185, 16.682], [0.437, 9.258, 10.009], [5.368, 9.921, 7.886], [8.622, 5.979, 11.187], [8.93, 0.412, 9.953], [9.08, 9.358, 12.002], [0.792, 3.009, 8.706], [7.914, 2.068, 6.432], [8.447, 5.785, 8.565], [2.76, 0.124, 5.692], [0.438, 2.083, 5.921], [7.949, 6.632, 9.85], [2.792, 8.955, 5.278], [2.255, 8.509, 11.779], [8.473, 8.199, 9.731], [8.531, 8.871, 13.448], [7.815, 2.599, 11.03], [0.885, 5.966, 12.1], [0.823, 3.657, 5.537], [1.923, 9.548, 10.587], [5.946, 1.274, 9.863], [4.512, 7.898, 12.911], [2.182, 9.971, 18.34], [1.419, 1.983, 11.411], [3.788, 9.513, 8.079], [1.086, 4.467, 7.987], [6.609, 2.054, 5.427], [2.963, 7.455, 6.109], [6.914, 9.013, 13.614], [4.731, 3.863, 5.802], [5.382, 2.829, 12.011], [5.11, 5.428, 9.589], [4.02, 1.155, 5.273], [6.339, 6.047, 16.136], [6.31, 6.553, 9.779], [6.734, 4.78, 15.213], [8.201, 5.135, 7.108], [9.337, 1.757, 5.679], [6.716, 5.608, 6.539], [10.313, 1.916, 11.636], [8.079, 3.522, 7.136], [2.84, 0.066, 7.311], [6.01, 0.874, 8.301], [5.865, 3.993, 9.817], [5.057, 2.26, 5.959], [9.622, 5.495, 6.338], [9.175, 1.944, 10.471], [5.001, 1.957, 13.305], [3.342, 8.028, 7.586], [1.396, 0.926, 5.231], [5.08, 5.308, 6.526], [2.628, 3.552, 13.918], [5.523, 8.319, 14.105], [7.493, 1.018, 7.622], [1.683, 0.09, 14.54], [6.372, 1.756, 14.213], [1.676, 6.366, 6.126], [3.932, 5.814, 10.641], [5.638, 8.583, 21.128], [9.789, 2.943, 9.35], [4.261, 6.503, 5.728], [3.201, 9.589, 9.601], [0.155, 6.091, 14.674], [0.707, 5.04, 6.475], [9.34, 9.401, 10.41], [0.707, 1.94, 7.503], [1.941, 0.431, 11.483], [5.08, 1.998, 7.572], [4.272, 0.385, 17.207], [9.123, 4.635, 24.23], [2.272, 1.662, 19.899], [4.327, 8.12, 20.292], [3.871, 2.048, 25.335], [7.371, 2.049, 25.337], [8.918, 4.254, 16.693], [5.62, 5.998, 25.71], [7.653, 9.132, 18.226], [8.2, 5.524, 19.767], [7.056, 8.77, 20.381], [8.841, 1.864, 21.338], [3.51, 5.472, 17.873], [0.367, 8.772, 23.954], [9.124, 3.193, 25.759], [3.871, 8.771, 23.951], [3.61, 5.292, 19.948], [0.555, 2.696, 21.354], [3.875, 6.049, 23.752], [3.168, 7.474, 18.001], [5.86, 4.799, 21.733], [7.365, 8.77, 23.952], [9.116, 9.884, 24.237], [7.369, 6.051, 23.752], [9.116, 0.749, 25.709], [2.17, 4.972, 22.099], [0.544, 6.58, 21.602], [5.619, 9.888, 24.24], [7.375, 3.521, 23.943], [2.12, 3.191, 25.753], [8.459, 1.792, 17.958], [3.76, 2.957, 21.305], [9.033, 5.94, 17.962], [9.23, 7.355, 21.801], [0.371, 6.052, 23.75], [5.624, 4.637, 24.228], [5.62, 0.752, 25.716], [0.368, 7.294, 25.34], [4.464, 2.857, 18.606], [3.869, 7.295, 25.34], [5.75, 7.28, 22.063], [9.115, 8.439, 25.764], [5.505, 9.933, 22.048], [2.064, 3.757, 20.38], [2.031, 0.093, 22.072], [5.601, 3.407, 20.279], [0.369, 2.048, 25.334], [2.119, 5.996, 25.706], [3.873, 3.52, 23.942], [2.119, 0.749, 25.707], [0.367, 0.8, 23.75], [0.678, 8.602, 16.632], [7.46, 0.438, 21.323], [7.366, 7.295, 25.341], [5.676, 7.118, 15.144], [9.26, 3.667, 20.454], [2.119, 9.883, 24.235], [7.638, 6.262, 21.647], [3.765, 6.387, 21.685], [9.19, 10.116, 22.164], [8.917, 4.726, 22.147], [10.008, 2.901, 18.65], [9.59, 1.959, 15.976], [3.877, 0.8, 23.752], [2.119, 8.438, 25.762], [3.818, 0.986, 21.502], [7.459, 3.069, 19.429], [7.366, 0.801, 23.753], [0.371, 3.521, 23.94], [5.616, 8.442, 25.769], [2.123, 4.635, 24.228], [9.12, 5.998, 25.708], [5.622, 3.195, 25.755], [5.698, 8.647, 17.978], [5.84, 0.582, 15.905], [0.539, 3.587, 16.791], [0.211, 0.818, 21.64], [2.276, 7.816, 14.326], [3.028, 1.601, 18.192], [9.34, 9.738, 14.542], [7.601, 6.792, 16.867], [3.008, 9.678, 13.459], [1.567, 1.656, 16.993], [7.963, 3.295, 15.1], [2.116, 2.835, 12.544], [5.922, 1.771, 21.343], [4.714, 9.533, 14.876], [0.475, 9.084, 18.665], [1.356, 6.946, 15.704], [0.413, 5.744, 17.342], [2.254, 7.529, 22.005], [2.684, 5.676, 16.098], [4.279, 0.11, 19.755], [0.115, 0.115, 15.766], [0.383, 5.053, 20.216], [4.32, 0.585, 12.852], [2.162, 3.807, 18.231], [0.883, 7.807, 19.856], [2.97, 6.523, 12.261], [9.231, 7.938, 18.498], [3.131, 5.024, 13.482], [5.369, 5.518, 17.327], [9.059, 4.151, 13.556], [7.294, 10.022, 16.48], [0.101, 10.439, 20.023], [7.602, 0.407, 19.248], [9.58, 10.412, 17.685], [3.98, 2.708, 14.35], [9.686, 5.773, 12.831], [8.765, 7.278, 13.539], [1.468, 3.504, 15.026], [3.996, 9.089, 18.504]]}, "structure_after_r2SCAN": {"cell_angstrom": [10.5, 10.5, 31.0], "elements": "O O Si O O O O O O Si Si O Si Si Si O O O Si O O O Si O O O Si Si O O Si O O O Si O Si O O Si O O O O O Si O Si O Si Si O O Si Si Si O O O O O Si O O O O Si Si O O O O Hf O O Hf Hf O O Hf O O O Hf O O O O O O O O O Hf O O O Hf Hf O O Hf O Hf O O Hf O Hf O Hf O O O Hf O Hf Hf O O O O O Hf Hf O Hf Hf Hf Hf O O O O O O Hf O O O O Hf O O O Zr Zr Nb O Nb O O Zr O Zr O O O Nb Nb O O O O Zr O O O O Zr O O O O O O O O O Nb O O Nb", "tags": "011110111000001011111011111000010110111000100010011000110110111011010101211221211111222112112222112221111222212121111222221121121111112211222222111111111111111111111111111111111111111", "positions_angstrom": [[4.499, 5.243, 8.056], [1.804, 2.553, 9.89], [6.294, 2.639, 10.658], [7.197, 1.949, 16.642], [0.518, 9.117, 9.98], [5.368, 9.921, 7.886], [8.679, 5.922, 11.192], [9.036, 0.342, 9.967], [9.262, 9.236, 11.997], [0.792, 3.009, 8.706], [7.914, 2.068, 6.432], [8.447, 5.785, 8.565], [2.76, 0.124, 5.692], [0.438, 2.083, 5.921], [7.979, 6.596, 9.876], [2.792, 8.955, 5.278], [2.396, 8.411, 11.755], [8.499, 8.16, 9.749], [8.74, 8.726, 13.437], [7.866, 2.518, 11.023], [0.984, 5.817, 12.042], [0.823, 3.657, 5.537], [1.986, 9.452, 10.586], [5.959, 1.246, 9.864], [4.718, 7.71, 12.87], [2.526, 9.636, 18.225], [1.488, 1.901, 11.364], [3.788, 9.513, 8.079], [1.086, 4.467, 7.987], [6.609, 2.054, 5.427], [2.963, 7.455, 6.109], [7.119, 8.862, 13.584], [4.731, 3.863, 5.802], [5.481, 2.76, 12.037], [5.156, 5.381, 9.577], [4.02, 1.155, 5.273], [6.587, 5.849, 16.113], [6.341, 6.508, 9.813], [6.994, 4.589, 15.189], [8.201, 5.135, 7.108], [9.337, 1.757, 5.679], [6.716, 5.608, 6.539], [10.385, 1.887, 11.629], [8.079, 3.522, 7.136], [2.84, 0.066, 7.311], [6.01, 0.874, 8.301], [5.915, 3.947, 9.812], [5.057, 2.26, 5.959], [9.622, 5.495, 6.338], [9.237, 1.886, 10.474], [5.152, 1.812, 13.29], [3.342, 8.028, 7.586], [1.396, 0.926, 5.231], [5.08, 5.308, 6.526], [2.781, 3.374, 13.863], [5.746, 8.115, 14.052], [7.493, 1.018, 7.622], [1.95, -0.183, 14.537], [6.525, 1.58, 14.181], [1.676, 6.366, 6.126], [3.975, 5.723, 10.627], [6.005, 8.113, 21.05], [9.8, 2.919, 9.358], [4.261, 6.503, 5.728], [3.259, 9.556, 9.605], [0.357, 5.845, 14.62], [0.707, 5.04, 6.475], [9.435, 9.319, 10.399], [0.707, 1.94, 7.503], [1.963, 0.347, 11.427], [5.08, 1.998, 7.572], [4.582, 0.105, 17.17], [9.513, 4.148, 24.17], [2.621, 1.231, 19.803], [4.714, 7.601, 20.214], [4.261, 1.561, 25.275], [7.761, 1.562, 25.277], [9.182, 4.023, 16.611], [6.01, 5.51, 25.65], [7.912, 8.716, 18.136], [8.559, 5.113, 19.714], [7.403, 8.273, 20.266], [9.194, 1.425, 21.28], [3.747, 5.152, 17.826], [0.757, 8.284, 23.894], [9.514, 2.705, 25.699], [4.261, 8.283, 23.89], [4.002, 4.802, 19.887], [0.904, 2.253, 21.273], [4.265, 5.562, 23.691], [3.36, 7.104, 18.033], [6.159, 4.355, 21.719], [7.755, 8.282, 23.892], [9.506, 9.396, 24.177], [7.759, 5.563, 23.691], [9.506, 0.262, 25.649], [2.554, 4.506, 22.04], [0.944, 6.133, 21.557], [6.009, 9.4, 24.18], [7.765, 3.033, 23.883], [2.51, 2.703, 25.693], [8.68, 1.387, 17.895], [4.09, 2.476, 21.278], [9.336, 5.623, 17.92], [9.618, 6.903, 21.791], [0.761, 5.564, 23.69], [6.014, 4.15, 24.168], [6.01, 0.265, 25.656], [0.758, 6.807, 25.28], [4.757, 2.434, 18.583], [4.259, 6.808, 25.28], [6.144, 6.839, 22.026], [9.505, 7.951, 25.704], [5.896, 9.452, 21.992], [2.424, 3.316, 20.32], [2.396, -0.361, 22.005], [5.894, 2.974, 20.243], [0.759, 1.56, 25.273], [2.509, 5.508, 25.646], [4.263, 3.032, 23.881], [2.509, 0.261, 25.646], [0.757, 0.313, 23.69], [0.981, 8.264, 16.566], [7.818, 0.01, 21.27], [7.756, 6.807, 25.281], [5.966, 6.934, 15.104], [9.601, 3.228, 20.39], [2.509, 9.395, 24.174], [8.028, 5.842, 21.606], [4.188, 5.897, 21.624], [9.568, 9.672, 22.092], [9.273, 4.267, 22.089], [10.252, 2.512, 18.554], [9.803, 1.688, 15.938], [4.267, 0.313, 23.692], [2.509, 7.951, 25.702], [4.198, 0.521, 21.486], [7.76, 2.651, 19.406], [7.756, 0.313, 23.693], [0.761, 3.033, 23.879], [6.006, 7.954, 25.708], [2.513, 4.147, 24.168], [9.51, 5.51, 25.648], [6.012, 2.707, 25.694], [5.939, 8.306, 17.83], [6.104, 0.342, 15.862], [0.77, 3.258, 16.752], [0.574, 0.373, 21.59], [2.489, 7.534, 14.23], [3.274, 1.265, 18.074], [9.552, 9.576, 14.53], [7.842, 6.562, 16.91], [3.261, 9.477, 13.42], [1.789, 1.335, 16.883], [8.192, 3.082, 15.068], [2.268, 2.691, 12.482], [6.26, 1.318, 21.291], [4.935, 9.321, 14.83], [0.805, 8.689, 18.604], [1.615, 6.631, 15.628], [0.716, 5.405, 17.317], [2.663, 7.054, 21.927], [2.963, 5.376, 16.035], [4.644, -0.421, 19.781], [0.379, -0.135, 15.76], [0.756, 4.616, 20.171], [4.487, 0.441, 12.8], [2.459, 3.418, 18.152], [1.194, 7.426, 19.82], [3.046, 6.38, 12.267], [9.564, 7.605, 18.431], [3.268, 4.849, 13.435], [5.591, 5.291, 17.261], [9.204, 3.986, 13.484], [7.592, 9.854, 16.52], [0.478, 10.044, 19.948], [7.909, -0.024, 19.213], [9.924, 10.07, 17.64], [4.117, 2.538, 14.335], [9.801, 5.622, 12.787], [8.988, 7.14, 13.577], [1.615, 3.28, 14.959], [4.28, 8.707, 18.498]]}, "run_times": ["melt and quench of 2 cells with the learned potential PET-MAD, 64 runs (183 atoms): 2,606 to 5,944 s each on 4 vCPUs (AMD EPYC, Intel Xeon).", "r²SCAN relaxation, 127 runs (183 atoms): 111 to 763 s each on 16 vCPUs (AMD EPYC, Intel Xeon).", "HSE06 single point, 4 runs (183 atoms): 611 to 882 s each on 16 vCPUs (AMD EPYC, Intel Xeon)."]}